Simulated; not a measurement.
{"series": "Capture at the levels of Cl_P in zinc-blende GaP", "what_changes": "the charge", "about": "These values are gathered from the members' own records, and the series may have further members that aren't given here. A pair of members is compared in the methods that have both. The methods disagree on it if two put it in opposite orders, each by more than any stated margin, and it's otherwise too close to tell if one is within that margin. Signs are counted likewise. A percentage is null where the mean size is within the margin. Agreement between methods doesn't show that they're right.", "quantities": [{"quantity": "the level above the valence band, in eV", "methods_and_checks": ["DFT, in supercells of 120 to 224 sites, with the screened hybrid HSE06, r²SCAN with 1/ε∞ of exact exchange (DD-r²SCAN), the middle-range hybrid HISS and plain r²SCAN. Each has its own band edges and its own curves, along the line between the two charges' minima. A small v is a vacancy. HSE06's levels passed their lab check, missing 55 measured ones, mostly in Si, Ge and GaN, by 0.13 eV on average (10% of the gap), while HISS's and r²SCAN's failed it. HSE06's differences within a host missed by 0.14 eV, nearly their own mean size, its only three in oxides were about 0.4 eV too shallow, and no gate oxide or silicon nitride was checked."], "members": [{"member": "(+2/+1)", "note": "+1 is never the stable charge.", "HSE06": 1.64, "DD-r²SCAN": 1.66, "HISS": 1.92, "r²SCAN": 1.3}, {"member": "(+1/0)", "note": "+1 is never the stable charge. Its own record has further notes.", "HSE06": 1.46, "DD-r²SCAN": 1.5, "HISS": 1.78, "r²SCAN": 1.24}], "agreement": {"margin": 0.03, "all methods": {"on_each_member's_sign": {"agree": 2, "disagree": 0}, "on_each_pair's_order": {"agree": 1, "disagree": 0}}, "DD-r²SCAN against HSE06": {"on_each_member's_sign": {"agree": 2, "disagree": 0}, "on_each_pair's_order": {"agree": 1, "disagree": 0}, "mean_difference": 0.03, "mean_absolute_difference_as_percent_of_the_mean_size": 1.9, "mean_absolute_difference_in_changes_between_members_as_percent_of_their_mean_size": 11.1}, "HISS against HSE06": {"on_each_member's_sign": {"agree": 2, "disagree": 0}, "on_each_pair's_order": {"agree": 1, "disagree": 0}, "mean_difference": 0.3, "mean_absolute_difference_as_percent_of_the_mean_size": 19.4, "mean_absolute_difference_in_changes_between_members_as_percent_of_their_mean_size": 22.2}, "r²SCAN against HSE06": {"on_each_member's_sign": {"agree": 2, "disagree": 0}, "on_each_pair's_order": {"agree": 1, "disagree": 0}, "mean_difference": -0.28, "mean_absolute_difference_as_percent_of_the_mean_size": 18.1, "mean_absolute_difference_in_changes_between_members_as_percent_of_their_mean_size": 66.7}}}, {"quantity": "the mean of the two charges' relaxation energies, in eV", "methods_and_checks": ["DFT, in supercells of 120 to 224 sites, with the screened hybrid HSE06, r²SCAN with 1/ε∞ of exact exchange (DD-r²SCAN), the middle-range hybrid HISS and plain r²SCAN. Each has its own band edges and its own curves, along the line between the two charges' minima. A small v is a vacancy. These missed their lab check: 20 in HSE06, mostly in GaN, were too large by 0.17 eV on average (53% of their mean), as an offset and not a factor, though changes within a host were good to 28%."], "members": [{"member": "(+2/+1)", "note": "+1 is never the stable charge.", "HSE06": 0.06, "DD-r²SCAN": 0.06, "HISS": 0.06, "r²SCAN": 0.05}, {"member": "(+1/0)", "note": "+1 is never the stable charge. Its own record has further notes. DD-r²SCAN's and r²SCAN's rest on an extended curve.", "HSE06": 0.97, "DD-r²SCAN": 0.97, "HISS": 1.06, "r²SCAN": 0.89}], "agreement": {"margin": 0.03, "all methods": {"on_each_member's_sign": {"agree": 2, "disagree": 0}, "on_each_pair's_order": {"agree": 1, "disagree": 0}}, "DD-r²SCAN against HSE06": {"on_each_member's_sign": {"agree": 2, "disagree": 0}, "on_each_pair's_order": {"agree": 1, "disagree": 0}, "mean_difference": 0.0, "mean_absolute_difference_as_percent_of_the_mean_size": 0.0, "mean_absolute_difference_in_changes_between_members_as_percent_of_their_mean_size": 0.0}, "HISS against HSE06": {"on_each_member's_sign": {"agree": 2, "disagree": 0}, "on_each_pair's_order": {"agree": 1, "disagree": 0}, "mean_difference": 0.045, "mean_absolute_difference_as_percent_of_the_mean_size": 8.7, "mean_absolute_difference_in_changes_between_members_as_percent_of_their_mean_size": 9.9}, "r²SCAN against HSE06": {"on_each_member's_sign": {"agree": 2, "disagree": 0}, "on_each_pair's_order": {"agree": 1, "disagree": 0}, "mean_difference": -0.045, "mean_absolute_difference_as_percent_of_the_mean_size": 8.7, "mean_absolute_difference_in_changes_between_members_as_percent_of_their_mean_size": 7.7}}}]}